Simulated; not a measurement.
{"formula": "Na4FeSbO6", "space_group": "C2", "property": "altermagnetism and spin splitting", "method": {"name": "r²SCAN+U (U = 2.5 eV on Fe)", "program": "dft", "known_error": "Its classing of a given order agreed with a second analysis for all 137 antiferromagnets in our tests, so it is as sure as the calculated order and structure."}, "notes": ["These values belong to the calculated collinear order, which may well not be the real one, and another order would have others.", "The values leave out spin–orbit coupling.", "The remaining notes are on the crystal's structure and ground state.", "In our tests on oxides, the gap in r²SCAN with a U missed measured ones by 0.5 eV on average, and was about as often too wide as too narrow.", "r²SCAN+U can choose the wrong magnetic order, or give one to a crystal that really has none."], "values": {"is_altermagnet": false, "largest_spin_moment_within_a_sphere_μB": 4.03}, "structure": {"cell": {"a": 5.424, "b": 9.38, "c": 5.696, "beta": 108.94}, "sites": [["Na", "2a", 0, 0, 0], ["Na", "2a", 0, 0.3158, 0], ["Na", "2a", 0, 0.6643, 0], ["Na", "2b", 0, 0.1589, 0.5], ["Fe", "2b", 0, 0.8269, 0.5], ["Sb", "2b", 0, 0.4918, 0.5], ["O", "4c", 0.199, 0.6548, 0.7086], ["O", "4c", 0.2496, 0.8469, 0.2914], ["O", "4c", 0.2369, 0.475, 0.293]], "relaxed_in": "r²SCAN+U (U = 2.5 eV on Fe)", "starting_structure": "a guess, made by putting other elements into another crystal's structure, and relaxing or resizing it with learned potentials"}, "ground_state": {"method": "r²SCAN+U", "program": "dft", "energy_above_hull_meV_per_atom": 0, "magnetic_order": "antiferromagnetic"}, "notes_on_the_results": {"notes": ["In the calculated order, spins are opposed in 2/3 of the Fe–Fe pairs at 5.42 Å and in none at 5.70 Å. The real crystal's pattern can be another.", "It isn't an altermagnet, since a translation takes one spin's atoms to the other's, which makes the two spins' bands the same at every k-point. None of the orders that were searched is one."]}}